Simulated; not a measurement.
{"formula": "Zn2GaPN4", "space_group": "I-4", "property": "Bader charges", "method": {"name": "r²SCAN, with Bader's analysis of the density", "program": "our DFT code", "known_error": "In our tests on over 100 crystals, our DFT code's and VASP's mean charges of an element differed by 0.01 e in the median, and by about 0.3 e at most, in perchlorates, where our DFT code's match a calculation with all the electrons."}, "notes": ["A Bader charge is not an oxidation state: in a salt it's usually smaller, and in an alloy it also counts how the atoms share the space.", "Our own script averages the atoms' charges, and gives any maximum of the density on a bond between two like atoms of a non-metal or metalloid to those atoms.", "The remaining notes are on the crystal's structure and ground state.", "The gap in r²SCAN is typically 20 to 30% too narrow, by our tests."], "caution": "The crystal's structure or ground state is in some doubt; see the notes after the results.", "values": {"mean_charges_e": {"Zn": 1.14, "Ga": 1.69, "P": 3.54, "N": -1.88}, "mean_basin_volumes_Å3": {"Zn": 10.3, "Ga": 8.9, "P": 3.6, "N": 12.9}}, "structure": {"cell": {"a": 4.471, "c": 8.479}, "sites": [["Zn", "2a", 0, 0, 0], ["Zn", "2c", 0, 0.5, 0.25], ["Ga", "2b", 0, 0, 0.5], ["P", "2d", 0, 0.5, 0.75], ["N", "8g", 0.2047, 0.2784, 0.6363]], "relaxed_in": "r²SCAN", "starting_structure": "a calculated one from the Alexandria database"}, "ground_state": {"method": "r²SCAN", "program": "our DFT code", "energy_above_hull_meV_per_atom": 12, "magnetic_order": "none"}, "notes_on_the_results": {"notes": ["The remaining notes are on the crystal's structure and ground state.", "The crystal lies 12 meV per atom above another structure of this formula, one from our own calculations in space group Pc."]}, "run_times": {"this_property": ["Our DFT code, r²SCAN single point with Bader charges (8 atoms, 432 k-points): 20 s on 4 vCPUs (AMD EPYC)."]}}